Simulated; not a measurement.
{"formula": "Hg3Se2F2", "space_group": "I2_13", "property": "band gap", "method": {"name": "HSE06, without phonons or spin–orbit coupling, but for the values that name the coupling", "program": "dft", "known_error": "In our tests on 150 semiconductors to which it gave 1 to 4 eV, HSE06 missed the measured gap by 0.3 eV on average, and was up to about 1 eV too narrow in ionic ones."}, "notes": ["HSE06's band edges were sought on its k-mesh, at points where the ground state's bands lie at or near their edges, and where its own levels pointed to a narrower gap. So a place that symmetry doesn't fix is usually taken from those bands, and is only rough.", "The change that spin–orbit coupling makes to the gap is from HSE06 made self-consistent with it.", "Coordinates of k are in the reciprocal axes of the conventional cell."], "values": {"band_gap_eV": 2.63, "gap_type": "indirect", "valence_top_at": "near k = (0.2, 0.2, 0)", "conduction_bottom_at": "Γ", "least_direct_gap_eV": 2.74, "least_direct_gap_at": "near k = (0.03, 0.03, 0.03)", "band_gap_with_spin_orbit_eV": 2.65, "least_direct_gap_with_spin_orbit_eV": 2.75}, "structure": {"cell": {"a": 8.449}, "sites": [["Hg", "12b", 0.3348, 0, 0.25], ["Se", "8a", 0.2911, 0.2911, 0.2911], ["F", "8a", 0.015, 0.015, 0.015]], "relaxed_in": "r²SCAN", "starting_structure": "a calculated one from the Materials Project"}, "ground_state": {"method": "r²SCAN", "program": "dft", "energy_above_hull_meV_per_atom": 0, "band_gap_eV": 2.09, "band_gap_with_spin_orbit_eV": 2.09, "magnetic_order": "none"}, "notes_on_the_results": {"notes": ["At their nearest, the two edges' k-points lie 0.21 Å⁻¹ apart."]}, "run_times": {"this_property": ["HSE06 single point with band energies, 2 runs (14 atoms, bands at 2 k-points): 43 s (3×3×3 k-mesh) and 56 s (32 k-points) on 16 vCPUs (Intel Xeon).", "HSE06+SOC single point with band energies (14 atoms, 3×3×3 k-mesh, bands at 2 k-points): 3.5 min on 32 vCPUs (Intel Xeon).", "Together these used 2.3 vCPU-hours."]}}